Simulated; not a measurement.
{"formula": "Ta5VIr2", "space_group": "P-4m2", "property": "orbital make-up of the electronic states", "method": {"name": "r²SCAN, with Löwdin's projections of the states", "program": "our DFT code", "known_error": "In our tests on 61 crystals, our DFT code and VASP agreed within 0.05 eV on a centre and 1 point on a share nine times in ten, but another choice of orbitals often changes a share by 10 to 60% of itself, and typically moves a centre by 0.1 eV, or by 0.3 for an early metal's d and 0.7 for a metal's p."}, "notes": ["Our DFT code projects the states on free atoms' orbitals, made orthogonal by Löwdin's method, and our own script averages over energy, so counts and shares are approximate.", "A shell's centre is the mean energy of the middle 80% of its filled states, over all its element's atoms, and its marks are the means around their 10% and 90% points. Its count includes its share of the bonds, so a formally empty shell has one too.", "Energies are from the Fermi level, and states are counted down to −12 eV, or −17 for Ta 5d and V 3d. A shell may have gaps between its marks, so its centre is a mean and needn't be a level. Weight in a distant band can pull a mark far out, and the centre too.", "Densities of states are of both spins, and are converged to about 5%, except beside narrow peaks and in dips. Those at the Fermi level are averaged over about 0.1 eV, so beside a steep edge they take in its tail.", "The rest of the states lies in shells that aren't named, such as most elements' outer s, or in no orbital, as between the atoms. Most metals' empty p shells aren't projected on, so their neighbours' counts and shares take in part of that weight.", "These states are calculated without spin–orbit coupling, which would split Ir 5d and Ta 5d."], "values": {"filled_shells": {"Ta 5d": {"electrons_per_atom": 4.0, "centre_eV": -2.66, "lower_mark_eV": -5.3, "upper_mark_eV": -0.8}, "V 3d": {"electrons_per_atom": 3.9, "centre_eV": -1.79, "lower_mark_eV": -4.4, "upper_mark_eV": -0.5}, "Ir 5d": {"electrons_per_atom": 7.8, "centre_eV": -3.79, "lower_mark_eV": -5.2, "upper_mark_eV": -1.8}}, "states_at_the_fermi_level_per_eV_per_atom": 0.37, "mean_states_per_eV_per_atom_in_ranges_from_the_fermi_level": {"−1.5 to 0 eV": 0.77, "−0.3 to 0 eV": 0.36, "0 to 0.3 eV": 0.63, "0 to 1.5 eV": 0.9}, "shares_at_the_fermi_level_percent": {"Ta 5d": 49, "V 3d": 25, "Ir 5d": 14, "the rest": 12}, "states_at_the_fermi_level_per_eV_per_atom_of_its_element": {"Ta 5d": 0.29, "V 3d": 0.75, "Ir 5d": 0.21}}, "structure": {"cell": {"a": 5.108, "c": 5.041}, "sites": [["Ta", "1a", 0, 0, 0], ["Ta", "4k", 0.2496, 0.5, 0.2526], ["V", "1d", 0, 0, 0.5], ["Ir", "2g", 0, 0.5, 0.7499]], "relaxed_in": "r²SCAN", "starting_structure": "a calculated one from the Open Quantum Materials Database"}, "ground_state": {"method": "r²SCAN", "program": "our DFT code", "energy_above_hull_meV_per_atom": 27, "magnetic_order": "none"}, "notes_on_the_results": {"notes": ["Within 1.5 eV of the Fermi level the density of states, per eV and atom and averaged over about 0.1 eV, is highest (1.23) at +0.60 eV. Within 1.5 eV of the Fermi level it is lowest (0.36) at −0.15 eV."]}, "run_times": {"this_property": ["Our DFT code, r²SCAN single point with density of states (8 atoms, 7×7×7 k-mesh, 13×13×13 k-mesh for the density of states): 21 s on 16 vCPUs (AMD EPYC)."]}}